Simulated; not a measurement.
{"formula": "CrFe4Co", "space_group": "P4/mmm", "property": "magnetic moments under pressure", "method": {"name": "r²SCAN, from cells of slightly less and more volume with the shape and atoms relaxed, at 0 K", "program": "dft", "known_error": "In our tests of r²SCAN on three strongly magnetic metals, the net moment's fall with pressure was within 12% of the measured one in two of them, but three times too small in YFe₂, and in 29 crystals whose d ln m/d ln V was 1 or more, another meta-GGA found no magnetic order in half, and typically differed by a factor of two in the rest."}, "notes": ["The remaining notes are on the crystal's structure and ground state.", "r²SCAN puts the magnetic metals Cr, Fe and Co too low in energy beside many of their compounds, so one that has been made can seem unstable, most of all where that element is among its competing phases.", "r²SCAN can give a metal moments that are too large, or that the real one lacks, and can choose the wrong order."], "values": {"log_moment_slope_with_log_volume": 0.93, "hydrostatic_bulk_modulus_GPa": 172}, "structure": {"cell": {"a": 2.843, "c": 8.655}, "sites": [["Cr", "1a", 0, 0, 0], ["Fe", "2g", 0, 0, 0.3378], ["Fe", "2h", 0.5, 0.5, 0.1679], ["Co", "1d", 0.5, 0.5, 0.5]], "relaxed_in": "r²SCAN", "starting_structure": "a calculated one from the Alexandria database"}, "ground_state": {"method": "r²SCAN", "program": "dft", "energy_above_hull_meV_per_atom": 114, "magnetic_order": "ferrimagnetic"}, "notes_on_the_results": {"notes": ["With 2% less and more volume (steps of 0.02 in ln V), and the shape and atoms relaxed, in the same magnetic order, the pressure changes by +3.59 and −3.30 GPa, which is a bulk modulus of 172 GPa. Each 1% of volume changes a by 0.34% and c by 0.33%.", "The integral of the spin density's size, which is 2.56 μB per atom, changes by −1.89% when squeezed and by +1.84% when stretched, so d ln m/d ln V is 0.93. The net moment changes by −0.075 and +0.049 μB per formula unit."]}, "run_times": {"this_property": ["r²SCAN relaxation in a fixed cell, 7 runs (6 atoms, 1,152 k-points, spin-polarised): from 11 s to 24 s (both of those: 3 steps) on 16 vCPUs (Intel Xeon), summing to 2.1 min."]}}